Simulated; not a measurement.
{"formula": "NdNi4Cd", "space_group": "F-43m", "property": "plasma frequency and Fermi velocity", "method": {"name": "r²SCAN", "program": "Our DFT code and BoltzTraP2 26.3.1", "known_error": "In our tests on 28 metals, its plasma frequencies missed the measured ones by 13% in the median and were mostly too high, most of all in the magnets Fe and FeSn, at 1.7 and 2.6 times the measured."}, "notes": ["BoltzTraP2 interpolated the bands from 84 irreducible k-points. The sums over the Fermi surface are at 300 K, without spin–orbit coupling. The plasma frequency is Drude's, unscreened. All electrons are taken to have one mean free path λ, which isn't calculated. Correlations that make electrons heavier are left out.", "These are the figures of the magnetic order that is given, and can change much with that order.", "The remaining notes are on the crystal's structure and ground state.", "Nd is calculated as trivalent, with its 4f electrons held in the core, so their moment and levels are left out. Its PAW file is pslibrary's, regenerated with an added f projector that was set by agreement with VASP."], "caution": "The crystal's structure or ground state is in some doubt; see the notes after the results.", "values": {"plasma_frequency_eV": 3.2, "rms_fermi_velocity_1e5_m_per_s": 3.62, "resistivity_times_mean_free_path_1e-16_ohm_m2": 18.1, "spin_polarisation_of_current_percent": -31}, "structure": {"cell": {"a": 7.064}, "sites": [["Nd", "4a", 0, 0, 0], ["Ni", "16e", 0.6233, 0.6233, 0.6233], ["Cd", "4c", 0.25, 0.25, 0.25]], "relaxed_in": "r²SCAN", "starting_structure": "a calculated one from the Materials Project"}, "ground_state": {"method": "r²SCAN", "program": "our DFT code", "energy_above_hull_meV_per_atom": 0, "magnetic_order_without_4f_moments": "ferromagnetic"}, "notes_on_the_results": {"notes": ["The mean plasma frequency is 1.89 eV for the majority spin and 2.59 eV for the minority spin, which add in squares. In these sums the two spins have 0.11 and 0.33 states per eV and atom, with root-mean-square velocities of 4.25 and 3.38 × 10⁵ m/s. With one relaxation time, the current's spin polarisation is 31%, in favour of the minority spin.", "The remaining notes are on the crystal's structure and ground state.", "DFT often gives a metal weak moments, outside its 4f shells, that the real one lacks, so this one's may not be real."]}, "run_times": {"this_property": ["Our DFT code, r²SCAN single point with band energies, 2 runs (6 atoms, 1,024 k-points, spin-polarised): 25 s (bands at 45 k-points) and 26 s (bands at 84 k-points) on 4 vCPUs (AMD EPYC).", "Our DFT code, r²SCAN single point with band energies (6 atoms, 1,024 k-points, bands at 320 k-points, spin-polarised): 23 s on 16 vCPUs (AMD EPYC).", "BoltzTraP2, band interpolation and Boltzmann transport, 2 runs (6 atoms, 13 bands): 6 s (84 irreducible k-points) and 8 s (45 irreducible k-points) on 4 vCPUs (AMD EPYC).", "Together these used 10 vCPU-minutes."]}}